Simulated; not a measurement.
{"formula": "Ca2Pd4AuSb3", "space_group": "P-4m2", "property": "orbital make-up of the electronic states", "method": {"name": "r²SCAN, with Löwdin's projections of the states", "program": "our DFT code", "known_error": "In our tests on 61 crystals, our DFT code and VASP agreed within 0.05 eV on a centre and 1 point on a share nine times in ten, but another choice of orbitals often changes a share by 10 to 60% of itself, and typically moves a centre by 0.1 eV, or by 0.3 for an early metal's d and 0.7 for a metal's p."}, "notes": ["Our DFT code projects the states on free atoms' orbitals, made orthogonal by Löwdin's method, and our own script averages over energy, so counts and shares are approximate.", "A shell's centre is the mean energy of the middle 80% of its filled states, over all its element's atoms, and its marks are the means around their 10% and 90% points. Its count includes its share of the bonds, so a formally empty shell has one too.", "Energies are from the Fermi level, and states are counted down to −12 eV, or −17 for Sb 5s and Sb 5p. A shell may have gaps between its marks, so its centre is a mean and needn't be a level. Weight in a distant band can pull a mark far out, and the centre too.", "Densities of states are of both spins, and are converged to about 5%, except beside narrow peaks and in dips. Those at the Fermi level are averaged over about 0.1 eV, so beside a steep edge they take in its tail.", "The rest of the states lies in shells that aren't named, such as most elements' outer s, or in no orbital, as between the atoms. Most metals' empty p shells aren't projected on, so their neighbours' counts and shares take in part of that weight.", "The empty d shell of Ca is projected on for the shares, and not for the counts.", "The d shell of Ca is wide enough to take in part of the neighbours' states, so its weight at the Fermi level can be too high.", "These states are calculated without spin–orbit coupling, which would split Au 5d and Sb 5p."], "values": {"filled_shells": {"Pd 4d": {"electrons_per_atom": 9.4, "centre_eV": -3.26, "lower_mark_eV": -5.0, "upper_mark_eV": -1.6}, "Au 5d": {"electrons_per_atom": 9.8, "centre_eV": -4.36, "lower_mark_eV": -5.4, "upper_mark_eV": -2.1}, "Sb 5s": {"electrons_per_atom": 1.6, "centre_eV": -9.92, "lower_mark_eV": -10.8, "upper_mark_eV": -4.1}, "Sb 5p": {"electrons_per_atom": 3.8, "centre_eV": -3.41, "lower_mark_eV": -5.6, "upper_mark_eV": -0.5}}, "states_at_the_fermi_level_per_eV_per_atom": 0.5, "mean_states_per_eV_per_atom_in_ranges_from_the_fermi_level": {"−1.5 to 0 eV": 0.54, "−0.3 to 0 eV": 0.49, "0 to 0.3 eV": 0.43, "0 to 1.5 eV": 0.36}, "shares_at_the_fermi_level_percent": {"Sb 5p": 40, "Pd 4d": 28, "Ca 3d": 14, "Sb 5s": 3, "Au 5d": 3, "the rest": 12}, "states_at_the_fermi_level_per_eV_per_atom_of_its_element": {"Ca 3d": 0.35, "Pd 4d": 0.35, "Au 5d": 0.13, "Sb 5s": 0.045, "Sb 5p": 0.67}}, "structure": {"cell": {"a": 4.443, "c": 11.04}, "sites": [["Ca", "2g", 0, 0.5, 0.2538], ["Pd", "1a", 0, 0, 0], ["Pd", "1b", 0.5, 0.5, 0], ["Pd", "2g", 0, 0.5, 0.6378], ["Au", "1c", 0.5, 0.5, 0.5], ["Sb", "1d", 0, 0, 0.5], ["Sb", "2g", 0, 0.5, 0.868]], "relaxed_in": "r²SCAN", "starting_structure": "a calculated one from the Alexandria database"}, "ground_state": {"method": "r²SCAN", "program": "our DFT code", "energy_above_hull_meV_per_atom": 49, "magnetic_order": "none"}, "notes_on_the_results": {"notes": ["Within 1.5 eV of the Fermi level the density of states, per eV and atom and averaged over about 0.1 eV, is highest (0.67) at −0.80 eV. Within 1.5 eV of the Fermi level it is lowest (0.29) at +1.30 eV."]}, "run_times": {"this_property": ["Our DFT code, r²SCAN single point with density of states, 2 runs (10 atoms, 256 k-points, 1,350-point k-mesh for the density of states): 21 to 80 s each on 16 vCPUs.", "Of these, the runs added for the analysis of the shells (methods run: r²SCAN) used 5.6 vCPU-minutes.", "Of these, the runs added for the analysis of the Fermi level (methods run: r²SCAN) used 21 vCPU-minutes.", "A calculation may also rest on runs that weren't added for it."]}}